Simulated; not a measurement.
{"series": "on several surfaces: first Si(nPr)(OMe)₃ binds at X–H and loses OMe as MeOH; and in this step H₂O replaces the grafted group's OMe with OH, releasing MeOH", "what_changes": "the surface", "about": "These values are gathered from the members' own records, and the series may have further members that aren't given here. A pair of members is compared in the methods that have both. The methods disagree on it if two put it in opposite orders, each by more than any stated margin, and it's otherwise too close to tell if one is within that margin. Signs are counted likewise. A percentage is null where the mean size is within the margin. Agreement between methods doesn't show that they're right.", "quantities": [{"quantity": "the barrier from the lowest earlier minimum on the surface to the saddle, in eV", "methods_and_checks": ["Plane-wave PAW DFT on slabs in the DFT code, with no zero-point terms. A learned potential proposed the structures, r²SCAN+rVV10 converged them, and any other method is a single point on those. This sort of step missed our check against measurements. Against 4 measured apparent activation energies, of silanes with silica's OH and of water with Al–CH₃, with zero-point terms added, r²SCAN+rVV10 was off by 0.27 eV on average (31% of their mean size), and too low in 2. On the same structures the error was 0.26 eV (30%) in HSE06-D3(BJ), 0.28 eV (33%) in rev-vdW-DF2, 0.48 eV (56%) in RPBE. Of 5 differences over 0.3 eV between those cases, r²SCAN+rVV10 had the right sign in 3, and was off by 0.45 eV (55%) on average. One reference was measured in supercritical CO₂, and one is our slope through two measured rates. No barrier of a metal precursor, or on a nitride, was checked. As a rough test of energies, one molecule's ligand exchanges in r²SCAN+rVV10 released this share of a whole cycle's measured heat, which includes the film's condensation: 72% for Al₂O₃. RPBE has no dispersion term, so can put a state that dispersion binds, as it does a large adsorbed molecule, far too high. The methods' agreement is therefore also counted without it. A value “on a cluster” is a hybrid's on the slab, corrected to the named method on a cluster that is cut from it, and so isn't independent of that hybrid's."], "members": [{"member": "amorphous SiO₂ with 4.1 OH per nm²", "note": "It lies at whichever site of one amorphous patch its own search chose, so a difference from another member can be that of their sites.", "r²SCAN+rVV10": 0.98, "CCSD(T) on a cluster": 1.12, "HSE06-D3(BJ)": 1.04, "rev-vdW-DF2": 0.99, "RPBE": 1.29, "ωB97M-V": 1.08}, {"member": "α-cristobalite SiO₂(101) with 4.9 single silanols per nm²", "note": "Its own record lists a doubt.", "r²SCAN+rVV10": 1.3, "CCSD(T) on a cluster": 1.54, "HSE06-D3(BJ)": 1.46, "rev-vdW-DF2": 1.32, "RPBE": 1.59, "ωB97M-V": 1.49}], "agreement": {"margin": 0.03, "all methods but CCSD(T) on a cluster and RPBE": {"on_each_member's_sign": {"agree": 2, "disagree": 0}, "on_each_pair's_order": {"agree": 1, "disagree": 0}}, "all methods": {"on_each_member's_sign": {"agree": 2, "disagree": 0}, "on_each_pair's_order": {"agree": 1, "disagree": 0}}, "HSE06-D3(BJ) against r²SCAN+rVV10": {"on_each_member's_sign": {"agree": 2, "disagree": 0}, "on_each_pair's_order": {"agree": 1, "disagree": 0}, "mean_difference": 0.11, "mean_absolute_difference_as_percent_of_the_mean_size": 9.6, "mean_absolute_difference_in_changes_between_members_as_percent_of_their_mean_size": 31.2}, "rev-vdW-DF2 against r²SCAN+rVV10": {"on_each_member's_sign": {"agree": 2, "disagree": 0}, "on_each_pair's_order": {"agree": 1, "disagree": 0}, "mean_difference": 0.015, "mean_absolute_difference_as_percent_of_the_mean_size": 1.3, "mean_absolute_difference_in_changes_between_members_as_percent_of_their_mean_size": 3.1}, "ωB97M-V against r²SCAN+rVV10": {"on_each_member's_sign": {"agree": 2, "disagree": 0}, "on_each_pair's_order": {"agree": 1, "disagree": 0}, "mean_difference": 0.145, "mean_absolute_difference_as_percent_of_the_mean_size": 12.7, "mean_absolute_difference_in_changes_between_members_as_percent_of_their_mean_size": 28.1}, "CCSD(T) on a cluster against r²SCAN+rVV10": {"on_each_member's_sign": {"agree": 2, "disagree": 0}, "on_each_pair's_order": {"agree": 1, "disagree": 0}, "mean_difference": 0.19, "mean_absolute_difference_as_percent_of_the_mean_size": 16.7, "mean_absolute_difference_in_changes_between_members_as_percent_of_their_mean_size": 31.2}, "RPBE against r²SCAN+rVV10": {"on_each_member's_sign": {"agree": 2, "disagree": 0}, "on_each_pair's_order": {"agree": 1, "disagree": 0}, "mean_difference": 0.3, "mean_absolute_difference_as_percent_of_the_mean_size": 26.3, "mean_absolute_difference_in_changes_between_members_as_percent_of_their_mean_size": 6.3}}}, {"quantity": "the largest rise on the whole way from the reactants to the products, any desorption included, in eV", "methods_and_checks": ["Plane-wave PAW DFT on slabs in the DFT code, with no zero-point terms. A learned potential proposed the structures, r²SCAN+rVV10 converged them, and any other method is a single point on those. This sort of step missed our check against measurements. Against 4 measured apparent activation energies, of silanes with silica's OH and of water with Al–CH₃, with zero-point terms added, r²SCAN+rVV10 was off by 0.27 eV on average (31% of their mean size), and too low in 2. On the same structures the error was 0.26 eV (30%) in HSE06-D3(BJ), 0.28 eV (33%) in rev-vdW-DF2, 0.48 eV (56%) in RPBE. Of 5 differences over 0.3 eV between those cases, r²SCAN+rVV10 had the right sign in 3, and was off by 0.45 eV (55%) on average. One reference was measured in supercritical CO₂, and one is our slope through two measured rates. No barrier of a metal precursor, or on a nitride, was checked. As a rough test of energies, one molecule's ligand exchanges in r²SCAN+rVV10 released this share of a whole cycle's measured heat, which includes the film's condensation: 72% for Al₂O₃. RPBE has no dispersion term, so can put a state that dispersion binds, as it does a large adsorbed molecule, far too high. The methods' agreement is therefore also counted without it. A value “on a cluster” is a hybrid's on the slab, corrected to the named method on a cluster that is cut from it, and so isn't independent of that hybrid's."], "members": [{"member": "amorphous SiO₂ with 4.1 OH per nm²", "note": "It lies at whichever site of one amorphous patch its own search chose, so a difference from another member can be that of their sites.", "r²SCAN+rVV10": 0.98, "CCSD(T) on a cluster": 1.12, "HSE06-D3(BJ)": 1.04, "rev-vdW-DF2": 0.99, "RPBE": 1.34, "ωB97M-V": 1.08}, {"member": "α-cristobalite SiO₂(101) with 4.9 single silanols per nm²", "note": "Its own record lists a doubt.", "r²SCAN+rVV10": 1.3, "CCSD(T) on a cluster": 1.54, "HSE06-D3(BJ)": 1.46, "rev-vdW-DF2": 1.32, "RPBE": 1.59, "ωB97M-V": 1.49}], "agreement": {"margin": 0.03, "all methods but CCSD(T) on a cluster and RPBE": {"on_each_member's_sign": {"agree": 2, "disagree": 0}, "on_each_pair's_order": {"agree": 1, "disagree": 0}}, "all methods": {"on_each_member's_sign": {"agree": 2, "disagree": 0}, "on_each_pair's_order": {"agree": 1, "disagree": 0}}, "HSE06-D3(BJ) against r²SCAN+rVV10": {"on_each_member's_sign": {"agree": 2, "disagree": 0}, "on_each_pair's_order": {"agree": 1, "disagree": 0}, "mean_difference": 0.11, "mean_absolute_difference_as_percent_of_the_mean_size": 9.6, "mean_absolute_difference_in_changes_between_members_as_percent_of_their_mean_size": 31.2}, "rev-vdW-DF2 against r²SCAN+rVV10": {"on_each_member's_sign": {"agree": 2, "disagree": 0}, "on_each_pair's_order": {"agree": 1, "disagree": 0}, "mean_difference": 0.015, "mean_absolute_difference_as_percent_of_the_mean_size": 1.3, "mean_absolute_difference_in_changes_between_members_as_percent_of_their_mean_size": 3.1}, "ωB97M-V against r²SCAN+rVV10": {"on_each_member's_sign": {"agree": 2, "disagree": 0}, "on_each_pair's_order": {"agree": 1, "disagree": 0}, "mean_difference": 0.145, "mean_absolute_difference_as_percent_of_the_mean_size": 12.7, "mean_absolute_difference_in_changes_between_members_as_percent_of_their_mean_size": 28.1}, "CCSD(T) on a cluster against r²SCAN+rVV10": {"on_each_member's_sign": {"agree": 2, "disagree": 0}, "on_each_pair's_order": {"agree": 1, "disagree": 0}, "mean_difference": 0.19, "mean_absolute_difference_as_percent_of_the_mean_size": 16.7, "mean_absolute_difference_in_changes_between_members_as_percent_of_their_mean_size": 31.2}, "RPBE against r²SCAN+rVV10": {"on_each_member's_sign": {"agree": 2, "disagree": 0}, "on_each_pair's_order": {"agree": 1, "disagree": 0}, "mean_difference": 0.325, "mean_absolute_difference_as_percent_of_the_mean_size": 28.5, "mean_absolute_difference_in_changes_between_members_as_percent_of_their_mean_size": 21.9}}}, {"quantity": "the saddle's energy from the gas, in eV", "methods_and_checks": ["Plane-wave PAW DFT on slabs in the DFT code, with no zero-point terms. A learned potential proposed the structures, r²SCAN+rVV10 converged them, and any other method is a single point on those. This sort of step missed our check against measurements. Against 4 measured apparent activation energies, of silanes with silica's OH and of water with Al–CH₃, with zero-point terms added, r²SCAN+rVV10 was off by 0.27 eV on average (31% of their mean size), and too low in 2. On the same structures the error was 0.26 eV (30%) in HSE06-D3(BJ), 0.28 eV (33%) in rev-vdW-DF2, 0.48 eV (56%) in RPBE. Of 5 differences over 0.3 eV between those cases, r²SCAN+rVV10 had the right sign in 3, and was off by 0.45 eV (55%) on average. One reference was measured in supercritical CO₂, and one is our slope through two measured rates. No barrier of a metal precursor, or on a nitride, was checked. As a rough test of energies, one molecule's ligand exchanges in r²SCAN+rVV10 released this share of a whole cycle's measured heat, which includes the film's condensation: 72% for Al₂O₃. RPBE has no dispersion term, so can put a state that dispersion binds, as it does a large adsorbed molecule, far too high. The methods' agreement is therefore also counted without it. A value “on a cluster” is a hybrid's on the slab, corrected to the named method on a cluster that is cut from it, and so isn't independent of that hybrid's."], "members": [{"member": "amorphous SiO₂ with 4.1 OH per nm²", "note": "It lies at whichever site of one amorphous patch its own search chose, so a difference from another member can be that of their sites.", "r²SCAN+rVV10": 0.57, "CCSD(T) on a cluster": 0.79, "HSE06-D3(BJ)": 0.7, "rev-vdW-DF2": 0.67, "RPBE": 1.34, "ωB97M-V": 0.75}, {"member": "α-cristobalite SiO₂(101) with 4.9 single silanols per nm²", "note": "Its own record lists a doubt.", "r²SCAN+rVV10": 0.55, "CCSD(T) on a cluster": 0.88, "HSE06-D3(BJ)": 0.75, "rev-vdW-DF2": 0.62, "RPBE": 1.26, "ωB97M-V": 0.83}], "agreement": {"margin": 0.03, "all methods but CCSD(T) on a cluster and RPBE": {"on_each_member's_sign": {"agree": 2, "disagree": 0}, "on_each_pair's_order": {"agree": 0, "disagree": 1}}, "all methods": {"on_each_member's_sign": {"agree": 2, "disagree": 0}, "on_each_pair's_order": {"agree": 0, "disagree": 1}}, "HSE06-D3(BJ) against r²SCAN+rVV10": {"on_each_member's_sign": {"agree": 2, "disagree": 0}, "on_each_pair's_order": {"agree": 0, "disagree": 0, "too_close_to_tell": 1}, "mean_difference": 0.165, "mean_absolute_difference_as_percent_of_the_mean_size": 29.5, "mean_absolute_difference_in_changes_between_members_as_percent_of_their_mean_size": null}, "rev-vdW-DF2 against r²SCAN+rVV10": {"on_each_member's_sign": {"agree": 2, "disagree": 0}, "on_each_pair's_order": {"agree": 0, "disagree": 0, "too_close_to_tell": 1}, "mean_difference": 0.085, "mean_absolute_difference_as_percent_of_the_mean_size": 15.2, "mean_absolute_difference_in_changes_between_members_as_percent_of_their_mean_size": null}, "ωB97M-V against r²SCAN+rVV10": {"on_each_member's_sign": {"agree": 2, "disagree": 0}, "on_each_pair's_order": {"agree": 0, "disagree": 0, "too_close_to_tell": 1}, "mean_difference": 0.23, "mean_absolute_difference_as_percent_of_the_mean_size": 41.1, "mean_absolute_difference_in_changes_between_members_as_percent_of_their_mean_size": null}, "CCSD(T) on a cluster against r²SCAN+rVV10": {"on_each_member's_sign": {"agree": 2, "disagree": 0}, "on_each_pair's_order": {"agree": 0, "disagree": 0, "too_close_to_tell": 1}, "mean_difference": 0.275, "mean_absolute_difference_as_percent_of_the_mean_size": 49.1, "mean_absolute_difference_in_changes_between_members_as_percent_of_their_mean_size": null}, "RPBE against r²SCAN+rVV10": {"on_each_member's_sign": {"agree": 2, "disagree": 0}, "on_each_pair's_order": {"agree": 0, "disagree": 0, "too_close_to_tell": 1}, "mean_difference": 0.74, "mean_absolute_difference_as_percent_of_the_mean_size": 132.1, "mean_absolute_difference_in_changes_between_members_as_percent_of_their_mean_size": null}}}, {"quantity": "the adsorption energy, in eV", "methods_and_checks": ["Plane-wave PAW DFT on slabs in the DFT code, with no zero-point terms. A learned potential proposed the structures, r²SCAN+rVV10 converged them, and any other method is a single point on those. This sort of step missed our check against measurements. Against 4 measured apparent activation energies, of silanes with silica's OH and of water with Al–CH₃, with zero-point terms added, r²SCAN+rVV10 was off by 0.27 eV on average (31% of their mean size), and too low in 2. On the same structures the error was 0.26 eV (30%) in HSE06-D3(BJ), 0.28 eV (33%) in rev-vdW-DF2, 0.48 eV (56%) in RPBE. Of 5 differences over 0.3 eV between those cases, r²SCAN+rVV10 had the right sign in 3, and was off by 0.45 eV (55%) on average. One reference was measured in supercritical CO₂, and one is our slope through two measured rates. No barrier of a metal precursor, or on a nitride, was checked. As a rough test of energies, one molecule's ligand exchanges in r²SCAN+rVV10 released this share of a whole cycle's measured heat, which includes the film's condensation: 72% for Al₂O₃. RPBE has no dispersion term, so can put a state that dispersion binds, as it does a large adsorbed molecule, far too high. The methods' agreement is therefore also counted without it. A value “on a cluster” is a hybrid's on the slab, corrected to the named method on a cluster that is cut from it, and so isn't independent of that hybrid's."], "members": [{"member": "amorphous SiO₂ with 4.1 OH per nm²", "note": "It lies at whichever site of one amorphous patch its own search chose, so a difference from another member can be that of their sites.", "r²SCAN+rVV10": -0.41, "CCSD(T) on a cluster": -0.33, "HSE06-D3(BJ)": -0.34, "rev-vdW-DF2": -0.32, "RPBE": 0.06, "ωB97M-V": -0.33}, {"member": "α-cristobalite SiO₂(101) with 4.9 single silanols per nm²", "note": "Its own record lists a doubt.", "r²SCAN+rVV10": -0.75, "CCSD(T) on a cluster": -0.66, "HSE06-D3(BJ)": -0.71, "rev-vdW-DF2": -0.69, "RPBE": -0.33, "ωB97M-V": -0.66}], "agreement": {"margin": 0.03, "all methods but CCSD(T) on a cluster and RPBE": {"on_each_member's_sign": {"agree": 2, "disagree": 0}, "on_each_pair's_order": {"agree": 1, "disagree": 0}}, "all methods": {"on_each_member's_sign": {"agree": 1, "disagree": 1}, "on_each_pair's_order": {"agree": 1, "disagree": 0}}, "HSE06-D3(BJ) against r²SCAN+rVV10": {"on_each_member's_sign": {"agree": 2, "disagree": 0}, "on_each_pair's_order": {"agree": 1, "disagree": 0}, "mean_difference": 0.055, "mean_absolute_difference_as_percent_of_the_mean_size": 9.5, "mean_absolute_difference_in_changes_between_members_as_percent_of_their_mean_size": 8.8}, "rev-vdW-DF2 against r²SCAN+rVV10": {"on_each_member's_sign": {"agree": 2, "disagree": 0}, "on_each_pair's_order": {"agree": 1, "disagree": 0}, "mean_difference": 0.075, "mean_absolute_difference_as_percent_of_the_mean_size": 12.9, "mean_absolute_difference_in_changes_between_members_as_percent_of_their_mean_size": 8.8}, "ωB97M-V against r²SCAN+rVV10": {"on_each_member's_sign": {"agree": 2, "disagree": 0}, "on_each_pair's_order": {"agree": 1, "disagree": 0}, "mean_difference": 0.085, "mean_absolute_difference_as_percent_of_the_mean_size": 14.7, "mean_absolute_difference_in_changes_between_members_as_percent_of_their_mean_size": 2.9}, "CCSD(T) on a cluster against r²SCAN+rVV10": {"on_each_member's_sign": {"agree": 2, "disagree": 0}, "on_each_pair's_order": {"agree": 1, "disagree": 0}, "mean_difference": 0.085, "mean_absolute_difference_as_percent_of_the_mean_size": 14.7, "mean_absolute_difference_in_changes_between_members_as_percent_of_their_mean_size": 2.9}, "RPBE against r²SCAN+rVV10": {"on_each_member's_sign": {"agree": 1, "disagree": 1}, "on_each_pair's_order": {"agree": 1, "disagree": 0}, "mean_difference": 0.445, "mean_absolute_difference_as_percent_of_the_mean_size": 76.7, "mean_absolute_difference_in_changes_between_members_as_percent_of_their_mean_size": 14.7}}}, {"quantity": "the reaction energy, in eV", "methods_and_checks": ["Plane-wave PAW DFT on slabs in the DFT code, with no zero-point terms. A learned potential proposed the structures, r²SCAN+rVV10 converged them, and any other method is a single point on those. This sort of step missed our check against measurements. Against 4 measured apparent activation energies, of silanes with silica's OH and of water with Al–CH₃, with zero-point terms added, r²SCAN+rVV10 was off by 0.27 eV on average (31% of their mean size), and too low in 2. On the same structures the error was 0.26 eV (30%) in HSE06-D3(BJ), 0.28 eV (33%) in rev-vdW-DF2, 0.48 eV (56%) in RPBE. Of 5 differences over 0.3 eV between those cases, r²SCAN+rVV10 had the right sign in 3, and was off by 0.45 eV (55%) on average. One reference was measured in supercritical CO₂, and one is our slope through two measured rates. No barrier of a metal precursor, or on a nitride, was checked. As a rough test of energies, one molecule's ligand exchanges in r²SCAN+rVV10 released this share of a whole cycle's measured heat, which includes the film's condensation: 72% for Al₂O₃. RPBE has no dispersion term, so can put a state that dispersion binds, as it does a large adsorbed molecule, far too high. The methods' agreement is therefore also counted without it. A value “on a cluster” is a hybrid's on the slab, corrected to the named method on a cluster that is cut from it, and so isn't independent of that hybrid's."], "members": [{"member": "amorphous SiO₂ with 4.1 OH per nm²", "note": "In RPBE another of its products lies lower. It lies at whichever site of one amorphous patch its own search chose, so a difference from another member can be that of their sites.", "r²SCAN+rVV10": 0.06, "HSE06-D3(BJ)": 0.1, "rev-vdW-DF2": 0.13, "RPBE": 0.17, "ωB97M-V": 0.09}, {"member": "α-cristobalite SiO₂(101) with 4.9 single silanols per nm²", "note": "Its own record lists a doubt.", "r²SCAN+rVV10": -0.04, "HSE06-D3(BJ)": -0.03, "rev-vdW-DF2": -0.02, "RPBE": -0.16, "ωB97M-V": -0.02}], "agreement": {"margin": 0.03, "all methods but RPBE": {"on_each_member's_sign": {"agree": 1, "disagree": 0, "too_close_to_tell": 1}, "on_each_pair's_order": {"agree": 1, "disagree": 0}}, "all methods": {"on_each_member's_sign": {"agree": 1, "disagree": 0, "too_close_to_tell": 1}, "on_each_pair's_order": {"agree": 1, "disagree": 0}}, "HSE06-D3(BJ) against r²SCAN+rVV10": {"on_each_member's_sign": {"agree": 1, "disagree": 0, "too_close_to_tell": 1}, "on_each_pair's_order": {"agree": 1, "disagree": 0}, "mean_difference": 0.025, "mean_absolute_difference_as_percent_of_the_mean_size": 50.0, "mean_absolute_difference_in_changes_between_members_as_percent_of_their_mean_size": 30.0}, "rev-vdW-DF2 against r²SCAN+rVV10": {"on_each_member's_sign": {"agree": 1, "disagree": 0, "too_close_to_tell": 1}, "on_each_pair's_order": {"agree": 1, "disagree": 0}, "mean_difference": 0.045, "mean_absolute_difference_as_percent_of_the_mean_size": 90.0, "mean_absolute_difference_in_changes_between_members_as_percent_of_their_mean_size": 50.0}, "ωB97M-V against r²SCAN+rVV10": {"on_each_member's_sign": {"agree": 1, "disagree": 0, "too_close_to_tell": 1}, "on_each_pair's_order": {"agree": 1, "disagree": 0}, "mean_difference": 0.025, "mean_absolute_difference_as_percent_of_the_mean_size": 50.0, "mean_absolute_difference_in_changes_between_members_as_percent_of_their_mean_size": 10.0}, "RPBE against r²SCAN+rVV10": {"on_each_member's_sign": {"agree": 2, "disagree": 0}, "on_each_pair's_order": {"agree": 1, "disagree": 0}, "mean_difference": -0.005, "mean_absolute_difference_as_percent_of_the_mean_size": 230.0, "mean_absolute_difference_in_changes_between_members_as_percent_of_their_mean_size": 230.0}}}]}